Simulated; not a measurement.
{"formula": "La2NiTiS5", "space_group": "Cmc2_1", "property": "electric field gradients and quadrupole couplings", "method": {"name": "r²SCAN", "program": "our DFT code", "known_error": "In our tests on 74 crystals, none a known magnet or with a U, 83 quadrupole couplings lay typically 10% from the measured ones, but small ones can be far off, and in four salts with nearly degenerate d orbitals Fe's Mössbauer splittings were mostly 1.6 to 3 times too large."}, "notes": ["The gradients are for atoms at rest. Vzz is the tensor's principal value of largest size. A coupling is the size of eQVzz/h, for the isotope's tabulated quadrupole moment Q (Stone, IAEA, INDC(NDS)-0833, 2021). A site's number counts its element's sites in the structure's order.", "The gradient at Ni is less sure than the known error says. In our repeats of gradients over 0.3 × 10²¹ V/m² that passed our other checks, our DFT code's and VASP's sizes differed by over a quarter at 17 of 48 sites of Ni and 12 of 44 of Ir, against 4% of all others.", "The gradients are those of the magnetic state, whose order, uneven filling of the orbitals or slight distortion can give a site a gradient or an asymmetry that the structure's symmetry forbids. Where it makes a site's atoms differ, the largest is given. An NQR line leaves out the hyperfine field of that order, which would split it."], "caution": "Some of these results are doubtful; see the notes after them.", "structure": {"cell": {"a": 3.813, "b": 16.635, "c": 11.475}, "sites": [["La", "4a", 0, 0.1162, 0], ["La", "4a", 0, 0.1258, 0.3777], ["Ni", "4a", 0, 0.4246, 0.2507], ["Ti", "4a", 0, 0.1847, 0.6827], ["S", "4a", 0, 0.0474, 0.6518], ["S", "4a", 0, 0.294, 0.0339], ["S", "4a", 0, 0.3048, 0.3272], ["S", "4a", 0, 0.3446, 0.6859], ["S", "4a", 0, 0.4994, 0.413]], "relaxed_in": "r²SCAN", "starting_structure": "a calculated one from the Alexandria database"}, "values": {"sites": {"La1": {"Vzz_1e21_V_per_m2": -6.83, "asymmetry": 0.84, "Vzz_axis": "at 41° to its shortest bond (to S)", "isotope": "139La", "quadrupole_coupling_size_MHz": 34.0, "highest_NQR_line_MHz": 6.74}, "La2": {"Vzz_1e21_V_per_m2": -5.94, "asymmetry": 0.86, "Vzz_axis": "along a", "isotope": "139La", "quadrupole_coupling_size_MHz": 29.6, "highest_NQR_line_MHz": 5.83}, "Ni": {"Vzz_1e21_V_per_m2": -2.82, "asymmetry": 0.84, "isotope": "61Ni", "quadrupole_coupling_size_MHz": 11.0, "highest_NQR_line_MHz": 6.13}, "Ti": {"Vzz_1e21_V_per_m2": -4.11, "asymmetry": 0.83, "isotope": "49Ti", "quadrupole_coupling_size_MHz": 24.5, "highest_NQR_line_MHz": 4.87}, "S1": {"Vzz_1e21_V_per_m2": -4.13, "asymmetry": 0.2, "isotope": "33S", "quadrupole_coupling_size_MHz": 6.93, "highest_NQR_line_MHz": 3.49}, "S2": {"Vzz_1e21_V_per_m2": -4.41, "asymmetry": 0.47, "isotope": "33S", "quadrupole_coupling_size_MHz": 7.4, "highest_NQR_line_MHz": 3.83}, "S3": {"Vzz_1e21_V_per_m2": -2.13, "asymmetry": 0.07, "isotope": "33S", "quadrupole_coupling_size_MHz": 3.57, "highest_NQR_line_MHz": 1.78}, "S4": {"Vzz_1e21_V_per_m2": -1.43, "asymmetry": 0.39, "isotope": "33S", "quadrupole_coupling_size_MHz": 2.4, "highest_NQR_line_MHz": 1.23}, "S5": {"Vzz_1e21_V_per_m2": 2.77, "asymmetry": 0.68, "isotope": "33S", "quadrupole_coupling_size_MHz": 4.64, "highest_NQR_line_MHz": 2.49}}}, "ground_state": {"method": "r²SCAN", "program": "our DFT code", "energy_above_hull_meV_per_atom": 18, "magnetic_order": "ferrimagnetic", "kind_of_order_is_decided_in_this_method": false}, "notes_on_the_results": {"notes": ["At Ni, Ti, S1, S2, S3, S4 and S5, a coarser mesh of k-points may change the gradient by up to a quarter, or by 0.04 × 10²¹ V/m² where it is small.", "Where the asymmetry is near 1, Vzz's sign and axis say little.", "The remaining notes are on the crystal's structure and ground state.", "The magnetic order is undecided, since the lowest states are too close to rank with confidence. DFT often gives a metal weak moments that the real one lacks, so this one's may not be real.", "The ground state's bands, in r²SCAN, touch or overlap only slightly, and that functional can close a real gap."]}, "run_times": {"this_property": ["Our DFT code, r²SCAN single point with electric field gradients, 2 runs (18 atoms, spin-polarised): 2.1 min (270 k-points) and 4.8 min (640 k-points) on 16 vCPUs (AMD EPYC)."]}}